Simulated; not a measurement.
{"formula": "Ti5RuPd4", "space_group": "P4/mmm", "property": "magnetocrystalline anisotropy and orbital moments", "method": {"name": "r²SCAN with spin–orbit coupling, in the projected form, by second variation, summed by tetrahedra", "program": "dft", "known_error": "On 20 ferromagnetic metals in our tests, given their measured structures and orders, it had the measured easy direction for 16 and the anisotropy constant within a factor of two for 10, but another order can reverse its sign. r²SCAN has no unique form for spins that can tilt. On 60 random magnets with small cells, in the DFT code but with smearing, older PAW data and coarser k-meshes, the spin–orbit part in its multicollinear form, which we trust less, differed from the projected form's by a median of 21%, and had the other sign for 6. In the projected form, second variation came within 10% of self-consistent runs for 56 of the 58 of those that had both."}, "notes": ["The anisotropy is for 0 K, and includes the dipolar energy. We haven't tested the orbital moments against measurements.", "The remaining notes are on the crystal's structure and ground state.", "r²SCAN can give a metal moments that are too large, or that the real one lacks, and can choose the wrong order."], "caution": "Some of these results are doubtful; see the notes after them.", "structure": {"cell": {"a": 2.968, "c": 17.553}, "sites": [["Ti", "1a", 0, 0, 0], ["Ti", "2g", 0, 0, 0.2061], ["Ti", "2g", 0, 0, 0.4113], ["Ru", "1d", 0.5, 0.5, 0.5], ["Pd", "2h", 0.5, 0.5, 0.1009], ["Pd", "2h", 0.5, 0.5, 0.3131]], "relaxed_in": "r²SCAN", "starting_structure": "a calculated one from the Alexandria database"}, "values": {"anisotropy_constant_MJ_per_m3": -0.02, "anisotropy_energy_meV_per_magnetic_atom": -0.0063, "easy_plane_at_right_angles_to": "c", "direction_is_clear_of_the_k_point_error": false, "spin_magnetisation_T": 0.07, "orbital_moments_μB": {"spins along c": {"Ti1": -0.007, "Ti2": -0.011, "Pd1": 0.003, "Pd2": 0.002}, "spins along a": {"Ti1": 0.002, "Ti2": 0.0, "Pd1": -0.005, "Pd2": -0.001}}}, "ground_state": {"method": "r²SCAN", "program": "dft", "energy_above_hull_meV_per_atom": 45, "magnetic_order": "ferrimagnetic", "kind_of_order_is_decided_in_this_method": false}, "notes_on_the_results": {"notes": ["In the calculated order, spins are parallel out to 2.97 Å, and opposed in half of the Ti1–Ti2 pairs at 3.62 Å and in none of the Ti1–Ti1 pairs at 4.20 Å. An element's sites are numbered as they come in the structure. The real crystal's pattern can be another.", "Spin–orbit coupling is added to the collinear state by second variation. In r²SCAN the spin moments within atomic spheres are Ti1 0.71; Ti2 ±0.81; Pd1 0.07 and 0.00; Pd2 ±0.04 μB.", "The spins come out lying in the plane at right angles to c. Along c they cost 0.0063 meV per magnetic atom more, so K = −0.020 MJ/m³, to within about 0.088 from the k-points and how they are summed. K is too near its error, so which direction is easier isn't settled.", "In meV per magnetic atom, the energy along a less that along c is made of +0.0061 from spin–orbit coupling in second variation with smearing, +0.0015 from removing the smearing and −0.0138 from the dipolar fields between the atoms (without a sample's shape). Half the change in each element's spin–orbit energy is Ti +0.0066, Ru +0.0000, Pd −0.0006. That splits what two elements cause together equally between them, and would add up to the first part if second order were exact.", "Orbital moments are means over a site's atoms, projected on orthogonalised (Löwdin) atomic orbitals, in second variation, and positive where parallel to the atom's spin.", "The anisotropy field 2|K|/M would be 0.68 T, but no field, magnetic hardness or energy product is given as a value, since K's sign isn't settled.", "The dipolar part is summed over the spin density of the run without spin–orbit coupling. It leaves out each atom's field on itself, taking an atom to be all the points that lie nearest to it. With touching spheres as the atoms, it would be −0.0146 meV per magnetic atom, in place of −0.0138.", "In its projected form, r²SCAN sees the spin density only along the direction that is being tested, so a tilt of the spins away from that direction has no exchange field.", "The finest k-mesh has 4,056 points. The directions' energies are summed on it by tetrahedra, which have no smearing but converge more slowly with the k-mesh. The density, the spin and orbital moments and the elements' shares have a Gaussian smearing of 0.1 eV. The PAW data and the cutoff, of 495 eV, are the defaults of the DFT code.", "The remaining notes are on the crystal's structure and ground state.", "The magnetic order is undecided, since the lowest states are too close to rank with confidence."]}, "run_times": {"this_property": ["r²SCAN single point (10 atoms, 507 k-points, spin-polarised): 48 s on 4 vCPUs (Intel Xeon).", "NumPy and SciPy, dipolar sum over the spin density: 6 s on 4 vCPUs (Intel Xeon).", "r²SCAN single point with force-theorem magnetic anisotropy, continued from the converged state (10 atoms, 507 k-points, 4,056-point k-mesh for the non-self-consistent bands, spin-polarised): 12 min on 4 vCPUs (Intel Xeon).", "Together these used 50 vCPU-minutes."]}}